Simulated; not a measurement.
{"formula": "Tl2PbMo2O8", "space_group": "R-3m", "property": "spin–orbit splittings at the band edges", "method": {"name": "r²SCAN with spin–orbit coupling", "program": "dft", "known_error": "In our tests on 11 semiconductors with no atom heavier than tellurium, r²SCAN's split-off energies were typically 5% under the measured ones (in Carrier and Wei, arXiv:cond-mat/0403409), while its gaps are usually too narrow, and its spin splittings have had only one test against measurement (Sakano et al., arXiv:1205.3005)."}, "notes": ["The bands, and so the gap, were made self-consistent with spin–orbit coupling, with no atom moved.", "The crystal has an inversion, which with time reversal keeps every level twofold, so no band's spins are split.", "Coordinates of k are in the reciprocal axes of the conventional cell.", "The remaining notes are on the crystal's structure and ground state.", "In a wide-gap oxide of Ti, V, Nb, Ta, Mo or W, the gap in r²SCAN is typically 0 to 15% below the measured edge of absorption, by our tests.", "With spin–orbit coupling a gap in r²SCAN is usually too narrow, so it needn't be nearer the real one than the gap without."], "structure": {"cell": {"a": 6.05, "c": 21.601}, "sites": [["Tl", "6c", 0, 0, 0.1922], ["Pb", "3a", 0, 0, 0], ["Mo", "6c", 0, 0, 0.3948], ["O", "6c", 0, 0, 0.314], ["O", "18h", 0.1612, 0.8388, 0.5794]], "relaxed_in": "r²SCAN", "starting_structure": "a calculated one from the Materials Cloud three-dimensional crystals database, as copied in the data set Massive Atomic Diversity"}, "values": {"r²SCAN_gap_without_the_coupling_eV": 3.6, "r²SCAN_gap_with_the_coupling_eV": 3.19, "valence_top_at": "zone-boundary point k = (0, 0, 1.5)", "conduction_bottom_at": "zone-boundary point k = (0, 0, 1.5)", "valence_spin_splitting_meV": 0, "valence_spin_splitting_coefficient_α_eV_Å": 0, "conduction_spin_splitting_meV": 0, "conduction_spin_splitting_coefficient_α_eV_Å": 0}, "ground_state": {"method": "r²SCAN", "program": "dft", "energy_above_hull_meV_per_atom": 25, "magnetic_order": "none"}, "notes_on_the_results": {"notes": ["Without the coupling, neither edge is a threefold level that lies clear of the other bands, so no split-off energy is given."]}, "run_times": {"this_property": ["r²SCAN+SOC single point with band energies (13 atoms, 50 k-points, with a search for the band edges over many further k-points): 9 s on 16 vCPUs (AMD EPYC)."]}}